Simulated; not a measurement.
{"formula": "WMoSeS3", "space_group": "P3m1", "property": "shifts of the vibrations at Γ with pressure", "method": {"name": "harmonic modes at Γ, from force constants by displacements in r²SCAN+rVV10, in cells with 2% less and more volume, with the shape and atoms relaxed", "program": "The DFT code, with our own scripts for the modes and their slopes", "known_error": "In our tests on 14 insulators without moments, half of 62 measured slopes, all under 10 cm⁻¹ per GPa, were met within 0.4, and nine in ten within 1.1."}, "notes": ["A Grüneisen parameter is −d ln ν/d ln V, and a slope is that times the frequency over the bulk modulus, both at zero pressure and 0 K.", "Under 50 cm⁻¹ neither a Grüneisen parameter nor a slope counts as a value, since a small error in the forces can change them much.", "In our tests, two codes' Grüneisen parameters differed by up to 0.15 for lines above 170 cm⁻¹, and mostly by up to 0.4 for those from 90 to 150, and none under 90 was compared. For a line near 90 cm⁻¹ that pressure softens fast, they were −5.9 and −4.4.", "Polar modes are taken at their transverse frequencies.", "The values leave out spin–orbit coupling."], "caution": "Some of these results are doubtful; see the notes after them.", "structure": {"cell": {"a": 3.201, "c": 25.276}, "sites": [["W", "1a", 0, 0, 0], ["W", "1b", "1/3", "2/3", 0.2461], ["Mo", "1a", 0, 0, 0.4917], ["Mo", "1b", "1/3", "2/3", 0.7455], ["Se", "1a", 0, 0, 0.6784], ["Se", "1a", 0, 0, 0.8125], ["S", "1a", 0, 0, 0.1847], ["S", "1a", 0, 0, 0.3075], ["S", "1b", "1/3", "2/3", 0.0614], ["S", "1b", "1/3", "2/3", 0.4305], ["S", "1b", "1/3", "2/3", 0.5529], ["S", "1b", "1/3", "2/3", 0.9386]], "relaxed_in": "r²SCAN+rVV10", "starting_structure": "a calculated one from the Alexandria database"}, "values": {"highest_mode_slope_cm-1_per_GPa": 2.6, "highest_mode_gruneisen_parameter": 0.23, "least_gruneisen_parameter_of_modes_from_50_cm-1": 0.17, "modes": [{"frequency_cm-1": 17, "symmetry": "E", "allowed_in": "Raman and infrared", "gruneisen_parameter": null, "slope_cm-1_per_GPa": null, "kinetic_energy_and_motion": "W 38%, Se 30%, Mo 18%"}, {"frequency_cm-1": 19, "symmetry": "E", "allowed_in": "Raman and infrared", "gruneisen_parameter": null, "slope_cm-1_per_GPa": null, "kinetic_energy_and_motion": "W 48%, S 30%, Mo 21%"}, {"frequency_cm-1": 27, "symmetry": "E", "allowed_in": "Raman and infrared", "gruneisen_parameter": null, "slope_cm-1_per_GPa": null, "kinetic_energy_and_motion": "Mo 38%, S 27%, W 22%"}, {"frequency_cm-1": 31, "symmetry": "A1", "allowed_in": "Raman and infrared", "gruneisen_parameter": null, "slope_cm-1_per_GPa": null, "kinetic_energy_and_motion": "W 37%, Se 31%, Mo 19%"}, {"frequency_cm-1": 34, "symmetry": "A1", "allowed_in": "Raman and infrared", "gruneisen_parameter": null, "slope_cm-1_per_GPa": null, "kinetic_energy_and_motion": "W 49%, S 29%, Mo 21%"}, {"frequency_cm-1": 47, "symmetry": "A1", "allowed_in": "Raman and infrared", "gruneisen_parameter": null, "slope_cm-1_per_GPa": null, "kinetic_energy_and_motion": "Mo 37%, S 27%, W 24%"}, {"frequency_cm-1": 172, "symmetry": "E", "allowed_in": "Raman and infrared", "gruneisen_parameter": 0.23, "slope_cm-1_per_GPa": 1.0, "kinetic_energy_and_motion": "Se 100%"}, {"frequency_cm-1": 248, "symmetry": "A1", "allowed_in": "Raman and infrared", "gruneisen_parameter": 0.32, "slope_cm-1_per_GPa": 1.9, "kinetic_energy_and_motion": "Se 100%"}, {"frequency_cm-1": 283, "symmetry": "E", "allowed_in": "Raman and infrared", "gruneisen_parameter": 0.27, "slope_cm-1_per_GPa": 1.9, "kinetic_energy_and_motion": "S 100%; stretches Mo–S"}, {"frequency_cm-1": 293, "symmetry": "E", "allowed_in": "Raman and infrared", "gruneisen_parameter": 0.23, "slope_cm-1_per_GPa": 1.7, "kinetic_energy_and_motion": "S 100%; stretches W–S"}, {"frequency_cm-1": 294, "symmetry": "E", "allowed_in": "Raman and infrared", "gruneisen_parameter": 0.28, "slope_cm-1_per_GPa": 2.0, "kinetic_energy_and_motion": "S 99%; stretches W–S"}, {"frequency_cm-1": 295, "symmetry": "E", "allowed_in": "Raman and infrared", "gruneisen_parameter": 0.17, "slope_cm-1_per_GPa": 1.2, "kinetic_energy_and_motion": "Mo 62%, Se 37%"}, {"frequency_cm-1": 351, "symmetry": "E", "allowed_in": "Raman and infrared", "gruneisen_parameter": 0.22, "slope_cm-1_per_GPa": 1.9, "kinetic_energy_and_motion": "S 74%, W 26%; stretches W–S"}, {"frequency_cm-1": 351, "symmetry": "E", "allowed_in": "Raman and infrared", "gruneisen_parameter": 0.22, "slope_cm-1_per_GPa": 1.9, "kinetic_energy_and_motion": "S 74%, W 26%; stretches W–S"}, {"frequency_cm-1": 362, "symmetry": "A1", "allowed_in": "Raman and infrared", "gruneisen_parameter": 0.18, "slope_cm-1_per_GPa": 1.6, "kinetic_energy_and_motion": "Mo 62%, Se 38%"}, {"frequency_cm-1": 379, "symmetry": "E", "allowed_in": "Raman and infrared", "gruneisen_parameter": 0.22, "slope_cm-1_per_GPa": 2.1, "kinetic_energy_and_motion": "S 60%, Mo 40%; stretches Mo–S"}, {"frequency_cm-1": 411, "symmetry": "A1", "allowed_in": "Raman and infrared", "gruneisen_parameter": 0.25, "slope_cm-1_per_GPa": 2.5, "kinetic_energy_and_motion": "S 100%; stretches Mo–S"}, {"frequency_cm-1": 420, "symmetry": "A1", "allowed_in": "Raman and infrared", "gruneisen_parameter": 0.2, "slope_cm-1_per_GPa": 2.0, "kinetic_energy_and_motion": "S 100%; stretches W–S"}, {"frequency_cm-1": 423, "symmetry": "A1", "allowed_in": "Raman and infrared", "gruneisen_parameter": 0.31, "slope_cm-1_per_GPa": 3.2, "kinetic_energy_and_motion": "S 100%; stretches W–S"}, {"frequency_cm-1": 434, "symmetry": "A1", "allowed_in": "Raman and infrared", "gruneisen_parameter": 0.23, "slope_cm-1_per_GPa": 2.4, "kinetic_energy_and_motion": "S 75%, W 25%; stretches W–S"}, {"frequency_cm-1": 436, "symmetry": "A1", "allowed_in": "Raman and infrared", "gruneisen_parameter": 0.31, "slope_cm-1_per_GPa": 3.3, "kinetic_energy_and_motion": "S 75%, W 25%; stretches W–S"}, {"frequency_cm-1": 467, "symmetry": "A1", "allowed_in": "Raman and infrared", "gruneisen_parameter": 0.23, "slope_cm-1_per_GPa": 2.6, "kinetic_energy_and_motion": "S 61%, Mo 39%; stretches Mo–S"}], "bulk_modulus_GPa": 41, "percent_change_of_axes_for_1_percent_of_volume": {"a": 0.11, "c": 0.79}}, "ground_state": {"method": "r²SCAN+rVV10", "program": "dft", "energy_above_hull_meV_per_atom": 10, "magnetic_order": "none"}, "notes_on_the_results": {"notes": ["The lowest frequency is too near zero to tell whether the crystal would distort, since for such a vibration a real one under 20 cm⁻¹ can't be told from an imaginary one.", "In its harmonic spectrum, by frozen waves, a mode at Γ or on the zone's boundary is too soft, beside the calculation's noise, to be sure of its frequency or that it's real.", "The remaining notes are on the crystal's structure and ground state.", "At its size, the gap in r²SCAN+rVV10 is typically 20 to 40% too narrow, by our tests, and can be under half the real one."]}, "run_times": {"this_property": ["r²SCAN+rVV10 relaxation in a fixed cell, 5 runs (12 atoms, 225 k-points): from 17 s to 25 s (both of those: 4 steps) on 16 vCPUs (AMD EPYC), summing to 95 s.", "r²SCAN+rVV10 finite-difference Γ-point phonons with their ground state, 4 runs (12 atoms): from 67 s (144 k-points) to 3.4 min (450 k-points) on 16 vCPUs (AMD EPYC), summing to 10 min.", "Together these used 3.1 vCPU-hours."]}}